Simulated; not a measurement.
{"formula": "V4Cr3Ga", "space_group": "P4/mmm", "property": "magnetic ordering temperature, exchange couplings and magnons", "method": {"name": "r²SCAN linear response, with a classical Monte Carlo", "program": "The DFT code and UppASD 6.0.2"}, "notes": ["The spins are turned slightly, with all the electrons free to relax, and the energy is mapped on E = −Σ J e·e over pairs of unit vectors, so a positive J favours parallel spins.", "The Curie–Weiss temperature is much rougher than an ordering temperature, and can have the wrong sign where couplings compete.", "A coupling's neighbours are the number of such pairs that an atom of its first site has, on average.", "An element's sites are numbered as they come in the structure.", "The remaining notes are on the crystal's structure and ground state.", "r²SCAN puts the magnetic metals Cr, Fe and Co too low in energy beside many of their compounds, so one that has been made can seem unstable, most of all where that element is among its competing phases.", "r²SCAN can give a metal moments that are too large, or that the real one lacks, and can choose the wrong order."], "values": {"curie_temperature_K": 957, "mean_field_temperature_K": 1400, "curie_weiss_temperature_K": -3170, "model_keeps_the_order": true, "magnon_bandwidth_meV": 751, "mean_spins_with_what_they_induce_μB": {"V": 1.04, "Cr1": 1.66, "Cr2": 1.57, "Cr3": 1.13}, "chief_couplings": [{"pair": "V–Cr1", "distance_Å": 2.52, "neighbours": 2, "spins": "opposed", "J_meV": -71.0}, {"pair": "V–Cr3", "distance_Å": 2.52, "neighbours": 2, "spins": "opposed", "J_meV": -62.1}, {"pair": "V–Cr2", "distance_Å": 2.6, "neighbours": 2, "spins": "opposed", "J_meV": -71.3}, {"pair": "V–V", "distance_Å": 2.82, "neighbours": 1, "spins": "parallel", "J_meV": -39.6}, {"pair": "V–V", "distance_Å": 2.96, "neighbours": 4, "spins": "parallel", "J_meV": -21.0}, {"pair": "V–V", "distance_Å": 3.09, "neighbours": 1, "spins": "parallel", "J_meV": -30.7}, {"pair": "Cr1–Cr2", "distance_Å": 2.95, "neighbours": 2, "spins": "parallel", "J_meV": -18.4}, {"pair": "Cr2–Cr3", "distance_Å": 4.18, "neighbours": 8, "spins": "parallel", "J_meV": -13.5}]}, "structure": {"cell": {"a": 4.191, "c": 5.903}, "sites": [["V", "4i", 0, 0.5, 0.2385], ["Cr", "1a", 0, 0, 0], ["Cr", "1b", 0, 0, 0.5], ["Cr", "1c", 0.5, 0.5, 0], ["Ga", "1d", 0.5, 0.5, 0.5]], "relaxed_in": "r²SCAN", "starting_structure": "a calculated one from the Alexandria database"}, "ground_state": {"method": "r²SCAN", "program": "dft", "energy_above_hull_meV_per_atom": 93, "magnetic_order": "ferrimagnetic"}, "notes_on_the_results": {"notes": ["In this calculation it is a metal.", "All of one atom's couplings add up to: V +220, Cr1 +549, Cr2 +527, Cr3 +441 meV. In such a sum each counts as positive where it favours this order. The model fades them out between 12 and 24 Å, and each sum is of the faded ones, though the chief couplings are given whole. In the model, parallel spins lie 602 meV per spin above this order, with the structure held.", "In the model this order is stable against every small turn, so no spiral, canting or other order lies lower.", "Pairs with the small moments of V and Cr3 carry 95% of the couplings. Such moments change their size as they turn, which the model leaves out, so the temperatures are rough. Couplings that oppose this order cancel 46% of those that favour it. The Monte Carlo's figure is sensitive to errors in that share. In a ferrimagnet the Curie–Weiss temperature describes only the susceptibility far above the transition, and says little about the transition itself.", "The magnons are from linear spin-wave theory without anisotropy, and the long waves' energy doesn't go as the square of their wavevector, so no stiffness is given for them. The higher magnons would be broadened by the electrons' spin flips.", "The response is on a k-mesh of 864 points, with a smearing of 0.1 eV.", "A metal's distant couplings converge slowly. In our test on 142 metals of up to 16 atoms, by the force theorem, a k-mesh 1.5 times as fine, with the couplings faded out by 36 Å, changed the mean-field temperature by a median 1%. It changed those stiffnesses and magnon speeds that we would give as values by a median 3%, and one in ten by over 14%, and it reversed the order's stability against small turns in 9 of the metals."]}, "run_times": {"this_property": ["r²SCAN single point (8 atoms, 150 k-points, spin-polarised, light settings): 11 s on 4 vCPUs (Intel Xeon).", "r²SCAN single point with exchange couplings (8 atoms, 864 k-points, spin-polarised): 4.9 min on 8 vCPUs (Intel Xeon).", "UppASD, classical Heisenberg Monte Carlo temperature scan with the model's ground state and spin waves (7 spins and 13,750 couplings per cell, supercells of some thousands of spins): 14 min on 4 vCPUs (AMD EPYC).", "Together these used 96 vCPU-minutes."]}}